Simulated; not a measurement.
{"formula": "SrCr2P2", "space_group": "I4/mmm", "property": "shifts of the vibrations at Γ with pressure", "method": {"name": "harmonic modes at Γ, from force constants by displacements in r²SCAN, in cells with 2% less and more volume, with the shape and atoms relaxed, in the same magnetic order", "program": "The DFT code, with our own scripts for the modes and their slopes", "known_error": "In our only test on a metal, Sb, the slope was nearly twice the measured one, while in 14 insulators without moments, half of 62 measured slopes, all under 10 cm⁻¹ per GPa, were met within 0.4."}, "notes": ["A Grüneisen parameter is −d ln ν/d ln V, and a slope is that times the frequency over the bulk modulus, both at zero pressure and 0 K.", "In our tests, two codes' Grüneisen parameters differed by up to 0.15 for lines above 170 cm⁻¹, and mostly by up to 0.4 for those from 90 to 150, and none under 90 was compared. For a line near 90 cm⁻¹ that pressure softens fast, they were −5.9 and −4.4.", "In our tests on 20 non-magnetic metals in r²SCAN, 1.5 times the k-points along each axis changed the highest line's Grüneisen parameter by 3% or less in 18, and by 10 and 14% in the other two.", "The k-points can move a metal's low modes far: in our tests a denser mesh raised one by half in one metal, and made a large imaginary one real in another.", "The remaining notes are on the crystal's structure and ground state.", "r²SCAN can give a metal moments that are too large, or that the real one lacks, and can choose the wrong order.", "r²SCAN's large moments on Cr made several metals' volumes over 5% too large in our tests."], "caution": "Some of these results are doubtful; see the notes after them.", "values": {"highest_mode_slope_cm-1_per_GPa": 5.3, "highest_mode_gruneisen_parameter": 0.98, "least_gruneisen_parameter_of_modes_from_50_cm-1": 0.83, "modes": [{"frequency_cm-1": 105, "symmetry": "Eu", "allowed_in": "infrared", "gruneisen_parameter": 3.1, "slope_cm-1_per_GPa": 5.1, "kinetic_energy_and_motion": "Sr 65%, Cr 25%"}, {"frequency_cm-1": 139, "symmetry": "A2u", "allowed_in": "infrared", "gruneisen_parameter": 2.4, "slope_cm-1_per_GPa": 5.2, "kinetic_energy_and_motion": "Sr 65%, Cr 20%"}, {"frequency_cm-1": 176, "symmetry": "Eg", "allowed_in": "Raman", "gruneisen_parameter": 0.83, "slope_cm-1_per_GPa": 2.3, "kinetic_energy_and_motion": "Cr 59%, P 41%"}, {"frequency_cm-1": 237, "symmetry": "B1g", "allowed_in": "Raman", "gruneisen_parameter": 1.18, "slope_cm-1_per_GPa": 4.4, "kinetic_energy_and_motion": "Cr 100%"}, {"frequency_cm-1": 284, "symmetry": "A1g", "allowed_in": "Raman", "gruneisen_parameter": 1.15, "slope_cm-1_per_GPa": 5.1, "kinetic_energy_and_motion": "P 100%"}, {"frequency_cm-1": 320, "symmetry": "A2u", "allowed_in": "infrared", "gruneisen_parameter": 1.2, "slope_cm-1_per_GPa": 6.0, "kinetic_energy_and_motion": "P 61%, Cr 39%; stretches Cr–P"}, {"frequency_cm-1": 347, "symmetry": "Eg", "allowed_in": "Raman", "gruneisen_parameter": 1.06, "slope_cm-1_per_GPa": 5.7, "kinetic_energy_and_motion": "P 59%, Cr 41%; stretches Cr–P"}, {"frequency_cm-1": 350, "symmetry": "Eu", "allowed_in": "infrared", "gruneisen_parameter": 0.98, "slope_cm-1_per_GPa": 5.3, "kinetic_energy_and_motion": "P 66%, Cr 34%; stretches Cr–P"}], "bulk_modulus_GPa": 64, "percent_change_of_axes_for_1_percent_of_volume": {"a": 0.29, "c": 0.41}}, "structure": {"cell": {"a": 3.957, "c": 12.054}, "sites": [["Sr", "2a", 0, 0, 0], ["Cr", "4d", 0, 0.5, 0.25], ["P", "4e", 0, 0, 0.3611]], "relaxed_in": "r²SCAN", "starting_structure": "a calculated one, made by putting other elements into a structure from the Materials Project or the Crystallography Open Database and relaxing it with the learned potential PET-OMat"}, "ground_state": {"method": "r²SCAN", "program": "dft", "energy_above_hull_meV_per_atom": 0, "magnetic_order": "antiferromagnetic"}, "notes_on_the_results": {"notes": ["If it's really a metal, free electrons largely hide the infrared lines.", "A separate calculation of its harmonic spectrum, by frozen waves, found no imaginary mode at its own wavevectors."]}, "run_times": {"this_property": ["r²SCAN relaxation in a fixed cell, 7 runs (10 atoms, 486 k-points, spin-polarised): from 12 s (1 step) to 25 s (3 steps) on 16 vCPUs (Intel Xeon), summing to 1.8 min.", "r²SCAN finite-difference Γ-point phonons with their ground state, 3 runs (10 atoms, 486 k-points, spin-polarised): 2.4 to 8.4 min each on 16 vCPUs, summing to 18 min.", "Together these used 5.2 vCPU-hours."]}}